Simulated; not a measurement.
{"formula": "Na3AgO2", "space_group": "Ibam", "property": "effective masses", "method": {"name": "r²SCAN without spin–orbit coupling or phonons, as the bare bands' conductivity masses, averaged over each edge's carriers at 300 K", "program": "The DFT code and BoltzTraP2 26.3.1", "known_error": "In our tests against HSE06 with spin–orbit coupling, r²SCAN's mean masses were 8% off for the electrons of 12 semiconductors and 13% off for the holes of nine, which were mostly too light."}, "notes": ["A carrier's mass is the harmonic mean over directions.", "The distance to the next band is the least at one k-point, among the states within 0.1 eV of the edge.", "Coordinates of k are in the reciprocal axes of the conventional cell.", "The remaining notes are on the crystal's structure and ground state.", "r²SCAN puts Cu's and Ag's filled d levels too high, so such a compound's gap is typically 0.8 to 1.5 eV too narrow, and can close."], "caution": "The crystal's structure or ground state is in some doubt; see the notes after the results.", "values": {"electron_mass_mₑ": 0.69, "electron_masses_by_direction_mₑ": {"along a": 0.61, "along b": 0.72, "along c": 0.77}, "electron_density_of_states_mass_mₑ": 0.69, "effective_density_of_conduction_states_at_300_K_per_cm3": 1.4e+19, "conduction_bottom_at": "Γ", "distance_to_the_next_conduction_band_eV": 1.84, "hole_mass_mₑ": 0.92, "hole_masses_by_direction_mₑ": {"along c": 0.44, "along a": 1.4, "along b": 3.5}, "hole_density_of_states_mass_mₑ": 1.2, "effective_density_of_valence_states_at_300_K_per_cm3": 3.2e+19, "valence_top_at": "zone-boundary point k = (0, 1, 0)", "distance_to_the_next_valence_band_eV": 0.75}, "structure": {"cell": {"a": 5.432, "b": 10.843, "c": 5.882}, "sites": [["Na", "4a", 0, 0, 0.25], ["Na", "8g", 0, 0.2604, 0.25], ["Ag", "4d", 0.5, 0, 0], ["O", "8j", 0.2258, 0.1353, 0]], "relaxed_in": "r²SCAN", "starting_structure": "a measured one from the Crystallography Open Database"}, "ground_state": {"method": "r²SCAN", "program": "dft", "energy_above_hull_meV_per_atom": 0, "magnetic_order": "none"}, "notes_on_the_results": {"notes": ["The remaining notes are on the crystal's structure and ground state.", "Learned potentials relaxed some other structures of this formula and put them higher, and DFT didn't calculate them, so one may still be lower."]}, "run_times": {"this_property": ["r²SCAN single point with band energies, 2 runs (12 atoms, 72 k-points): 9 s (bands at 58 k-points) and 11 s (bands at 71 k-points) on 4 vCPUs.", "r²SCAN single point with band energies, 4 runs (12 atoms, 72 k-points): from 6 s (bands at 255 k-points) to 10 s (bands at 176 k-points) on 16 vCPUs (AMD EPYC), summing to 30 s.", "BoltzTraP2, band interpolation and Boltzmann transport (12 atoms, 2 bands, 524 irreducible k-points): 13 s on 4 vCPUs (AMD EPYC).", "Together these used 10 vCPU-minutes."]}}